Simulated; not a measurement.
{"formula": "MoCo2B4", "space_group": "Immm", "property": "optical response and colour of a metal", "method": {"name": "r²SCAN", "program": "dft", "known_error": "In our tests on 21 metals, its reflectance near 633 nm missed the measured one by 4 percentage points in the median, but by 19 to 28 in copper, TiN and AuAl₂, and in an earlier test by 38 in VN."}, "notes": ["The spectrum is that of independent particles, without local fields or spin–orbit coupling. The free electrons' damping isn't calculated, but taken as 0.1 eV. The transitions between bands are smeared by 0.1 eV, and their lifetimes, which would smooth peaks and dips, are left out.", "A reflectance is a flat surface's at normal incidence, and the colour is that of its mirror reflection in daylight. They and ε are means over polarisations. The film is free-standing and has that mean ε, and the sunlight is AM1.5G. The sphere is far smaller than the wavelength, and a value for a range is a mean over photon energy.", "The lowest plasmon is taken as the first energy at which ε₁ rises through zero with an ε₂ under 2, or under 5 if that zero is sharp.", "The remaining notes are on the crystal's structure and ground state.", "r²SCAN puts the magnetic metals Cr, Fe and Co too low in energy beside many of their compounds, so one that has been made can seem unstable, most of all where that element is among its competing phases."], "structure": {"cell": {"a": 3.013, "b": 3.044, "c": 12.366}, "sites": [["Mo", "2a", 0, 0, 0], ["Co", "4j", 0.5, 0, 0.1855], ["B", "4i", 0, 0, 0.425], ["B", "4j", 0.5, 0, 0.3477]], "relaxed_in": "r²SCAN", "starting_structure": "a calculated one from the Materials Project"}, "values": {"unscreened_plasma_energy_of_free_electrons_eV": 3.94, "least_unscreened_plasma_energy_over_polarisations_eV": 3.33, "polarisation_of_plasmon_and_onset": "along b", "lowest_plasmon_eV": null, "interband_onset_eV": null, "reflectance_percent": {"450 nm": 48, "550 nm": 56, "633 nm": 59, "650 nm": 60}, "permittivity_at_633_nm": {"ε1": 0.89, "ε2": 27}, "interband_ε2": {"0.5 eV": 33, "0.75 eV": 35, "1 eV": 35, "1.25 eV": 33, "1.5 eV": 32, "2 eV": 26, "3 eV": 15, "5 eV": 11}, "colour_CIELAB": {"L*": 79, "a*": 0, "b*": 7, "C*": 7}, "sunlight_absorbed_by_an_opaque_piece_percent": 44, "daylight_through_a_10_nm_film_percent": 20, "width_of_hyperbolic_range_eV": 0.0, "absorption_of_a_small_sphere_in_water_um2_per_um3": {"400 to 700 nm": 13, "700 to 1350 nm": 3.8}, "mean_interband_ε2_from_800_to_2500_nm": 34}, "ground_state": {"method": "r²SCAN", "program": "dft", "energy_above_hull_meV_per_atom": 12, "magnetic_order": "none"}, "notes_on_the_results": {"notes": ["The free electrons' plasma energy is 3.94 eV (3.8 along a, 4.6 along b and 3.3 along c). The plasmon is given for light polarised along b, where the crystal conducts best. That polarisation's ε₁ first rises through zero at 0.90 eV, but with an ε₂ of 35 that is too damped to count as a plasmon. That polarisation has no plasmon up to 24 eV.", "Up to 8 eV, the mean ε₂ of the transitions between bands has a local peak of 35 at 0.9 eV. For light polarised along b, the ε₂ of the transitions between bands is already over 1 at 0.3 eV, the lowest energy that is looked at, so no onset is given.", "At 633 nm, by axis, ε is 3.1 + 31i along a, 6.9 + 29i along b and −7.3 + 21i along c. Depending on the polarisation, it reflects 59% along a, 57% along b and 62% along c, a contrast of 5 points.", "The absorption of a small sphere of it in water has no strong, clear peak between 0.5 and 5 eV, but rises to 37 μm² per μm³ by 5 eV. The sphere's plasmon needs ε₁ near −3.5 and a small ε₂.", "From 5.70 eV to 8 eV, the highest that is looked at, ε₁ is negative for one polarisation and positive for another, and that is the widest of several such stretches. But to count as hyperbolic it has to be larger in size than ε₂ in both, and no such range is 0.05 eV wide. Within that stretch it comes nearest at 7.56 eV, where ε is −0.03 + 8.5i along a, −1.3 + 8.0i along b and 1.2 + 7.2i along c."]}, "run_times": {"this_property": ["r²SCAN single point with independent-particle optics (7 atoms, 1,125 k-points, 37 empty bands): 3.2 min on 4 vCPUs (AMD EPYC)."]}}